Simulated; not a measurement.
{"formula": "Ba2GdPaO6", "space_group": "Fm-3m", "property": "band gap", "method": {"name": "HSE06, without phonons or spin–orbit coupling, but for the values that name the coupling", "program": "dft", "known_error": "In our three tests on gaps that end in an empty f level, HSE06 without spin–orbit coupling lay 0 to 1.1 eV above the measured optical gap."}, "notes": ["The least direct gap is taken within one spin.", "That is with the moments along c, and is only an estimate, since a magnet's band edges may be other states in the two methods.", "The remaining notes are on the crystal's structure and ground state.", "Few compounds of Pa have been made, so a missing competing phase is likelier than usual.", "r²SCAN can choose the wrong magnetic order, or give one to a crystal that really has none."], "caution": "The crystal's structure or ground state is in some doubt; see the notes after the results.", "structure": {"cell": {"a": 8.862}, "sites": [["Ba", "8c", 0.25, 0.25, 0.25], ["Gd", "4a", 0, 0, 0], ["Pa", "4b", 0.5, 0.5, 0.5], ["O", "24e", 0.2556, 0, 0]], "relaxed_in": "r²SCAN", "starting_structure": "a calculated one from the Materials Project"}, "values": {"band_gap_eV": 5.26, "gap_type": "indirect", "valence_top_at": "X", "conduction_bottom_at": "Γ", "least_direct_gap_eV": 5.35, "least_direct_gap_at": "X", "band_gap_with_spin_orbit_eV": 5.02}, "ground_state": {"method": "r²SCAN", "program": "dft", "energy_above_hull_meV_per_atom": 44, "band_gap_eV": 3.59, "band_gap_with_spin_orbit_eV": 3.35, "magnetic_order": "ferromagnetic", "kind_of_order_is_decided_in_this_method": false}, "notes_on_the_results": {"notes": ["Both edges belong to the majority spin.", "The gap with spin–orbit coupling is HSE06's, less the 0.24 eV that the coupling takes from the gap in r²SCAN on this structure.", "The remaining notes are on the crystal's structure and ground state.", "The crystal lies 44 meV per atom above another structure of this formula, one built by analogy with a form of Ba₂NdTaO₆, in space group C2/m.", "The magnetic order is undecided, since the lowest states are too close to rank with confidence.", "The gap depends on the order: in r²SCAN and on the same k-points, another state, with opposed spins and no net moment, has a gap that is 0.06 eV wider."]}, "run_times": {"this_property": ["HSE06 single point with band energies, 2 runs (10 atoms, 3×3×3 k-mesh, spin-polarised): 23 s (bands at 1 k-point) and 36 s (bands at 4 k-points) on 16 vCPUs."]}}